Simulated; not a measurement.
{"formula": "C20H8F12N2O8Ru2", "space_group": "P-1", "property": "band gap and magnetic moments under pressure", "method": {"name": "r²SCAN+rVV10, from cells of slightly less and more volume with the shape and atoms relaxed, at 0 K", "program": "dft", "known_error": "In our tests of r²SCAN on nine mostly stiff crystals without moments, the gap's dE/d ln V was on average 1.0 eV from the measured one and its dE/dP 7 meV per GPa, though a soft crystal's error per GPa can be many times that, and those tests say nothing of a magnet's slopes."}, "notes": ["Its molecules, chains or layers are only weakly bound to one another, so the modulus, and any slope per GPa, is rough.", "The remaining notes are on the crystal's structure and ground state.", "Without a U, the gap in r²SCAN+rVV10 of a compound with moments on an open d shell can be several times too narrow.", "r²SCAN+rVV10 can choose the wrong magnetic order, or give one to a crystal that really has none."], "caution": "Some of these results are doubtful; see the notes after them.", "values": {"gap_slope_with_pressure_meV_per_GPa": -28.4, "gap_slope_with_log_volume_eV": 0.36, "least_direct_gap_slope_with_log_volume_eV": 0.37, "log_moment_slope_with_log_volume": null, "hydrostatic_bulk_modulus_GPa": 12.8}, "structure": {"cell": {"a": 8.387, "b": 8.638, "c": 8.975, "alpha": 112.41, "beta": 92.35, "gamma": 91.3}, "sites": [["N", "2i", 0.0143, 0.3852, 0.3388], ["H", "2i", 0.2324, 0.629, 0.8551], ["H", "2i", 0.2958, 0.2559, 0.2846], ["H", "2i", 0.4789, 0.477, 0.7758], ["H", "2i", 0.5118, 0.2929, 0.4893], ["Ru", "2i", 0.0017, 0.1317, 0.1013], ["C", "2i", 0.1167, 0.8746, 0.2032], ["C", "2i", 0.1197, 0.5298, 0.6155], ["C", "2i", 0.1354, 0.4157, 0.451], ["C", "2i", 0.1739, 0.8044, 0.3291], ["C", "2i", 0.2468, 0.5483, 0.731], ["C", "2i", 0.2789, 0.0696, 0.9143], ["C", "2i", 0.2813, 0.3346, 0.4091], ["C", "2i", 0.3831, 0.4628, 0.6864], ["C", "2i", 0.4013, 0.3567, 0.5235], ["C", "2i", 0.4389, 0.1119, 0.8577], ["O", "2i", 0.0937, 0.7724, 0.06], ["O", "2i", 0.094, 0.0286, 0.2578], ["O", "2i", 0.2206, 0.9248, 0.836], ["O", "2i", 0.2211, 0.1836, 0.0304], ["F", "2i", 0.0489, 0.7867, 0.4111], ["F", "2i", 0.2375, 0.6549, 0.2604], ["F", "2i", 0.2823, 0.9083, 0.435], ["F", "2i", 0.4159, 0.1279, 0.7163], ["F", "2i", 0.4585, 0.0117, 0.1634], ["F", "2i", 0.5088, 0.2536, 0.9632]], "relaxed_in": "r²SCAN+rVV10", "starting_structure": "a measured one from the Crystallography Open Database"}, "ground_state": {"method": "r²SCAN+rVV10", "program": "dft", "energy_above_hull_meV_per_atom": 226, "band_gap_eV": 0.53, "magnetic_order": "antiferromagnetic"}, "notes_on_the_results": {"notes": ["With 2% less and more volume (steps of 0.02 in ln V), and the shape and atoms relaxed, in the same magnetic order, the pressure changes by +0.28 and −0.24 GPa, which is a bulk modulus of 12.8 GPa. Each 1% of volume changes a by 0.50%, b by 0.43% and c by 0.07%, and the angles too.", "The r²SCAN+rVV10 gap changes by −7 meV when squeezed and by +7 meV when stretched, so dE/d ln V is 0.36 eV and dE/dP is −28.4 meV per GPa.", "The gap stays direct, so the least direct gap has nearly the same slope.", "The moments are too weak for a slope, at 0.047 μB per atom. From the squeezed cell to the stretched one, the integral of the spin density's size is 0.047, 0.047 and 0.047 μB per atom.", "A slope of under 1 eV in the volume is within the method's error, so even its sign is unsure.", "The remaining notes are on the crystal's structure and ground state.", "The ground state leaves out spin–orbit coupling, which is strong on Ru, and can change or remove the moments, and with them the order and any gap."]}, "run_times": {"this_property": ["r²SCAN+rVV10 relaxation in a fixed cell, 11 runs (104 atoms, 36 k-points, spin-polarised): from 2.9 min (4 steps) to 10 min (8 steps) on 16 vCPUs, summing to 61 min.", "r²SCAN+rVV10 single point with band energies, 3 runs (104 atoms, 36 k-points, bands at 42 k-points, spin-polarised): 1.7 to 2.3 min each on 16 vCPUs (AMD EPYC), summing to 6.0 min.", "Together these used 18 vCPU-hours."]}}